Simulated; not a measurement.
{"material": "amorphous SiO₂/largely crystalline HfO₂ with an oxide layer of 50% Al and 50% Ga", "family": "dipole layers between amorphous silica and largely crystalline hafnia", "design": {"dopant": "Ga", "codopant": "Al", "share": 50}, "added_cations_1e14_per_cm2": {"Al": 3.63, "Ga": 3.63}, "method": "Learned potentials made this structure. NEP89 quenched the two films, and PET-MAD relaxed them, and then, with every mass set to 25 u, melted the middle of the stack at 5000 K, held it at 3200 K for 4.5 ps, cooled it to 1400 K in 9 ps and then to 100 K, and relaxed it. r²SCAN at 500 eV (PAW, Γ point, dipole correction) then relaxed it for up to 12 steps, towards 0.12 eV/Å. Atoms tagged 0 stayed where the potentials put them, and those tagged 2 moved as one body. The undoped stacks' and crystalline oxides' values were calculated beforehand in the DFT code, with the same PAW files. A threshold shift is the vacuum step of a blank, which is the same stack with a layer of HfO₂, less this stack's.", "check_against_measurements": "This method missed its check: for six elements, differences between mean shifts were 0.32 V off, where 0.25 was allowed and predicting no change gives 0.44. That supports a large change's direction, and not its size. The other quantities are unchecked. Measured with Al alone, in other stacks: +40 mV for each 10¹⁴/cm² (Suarez-Segovia et al., IEEE Electron Device Letters), and +0.12 V for 0.56 nm of its oxide (Zheng et al., IEEE Transactions on Electron Devices, 2022). No measured shift was compared for Ga.", "limits": "There is no silicon channel, gate metal or fixed charge, and the layer was put at the interface by hand. The potentials have no explicit long-range electrostatics. PET-MAD's energies favour large dipoles more than r²SCAN's do, so it probably exaggerates differences between layers. The slab's free faces can set its gap. The melt's height is fixed by an assumed volume for each oxide, which the added thickness mostly repeats.", "note": "This is one small glass. Its step scatters from glass to glass by 0.6 to 1.2 V, depending on the layer, so only the mean of many is a prediction. A state's shares are as the DFT code divides it among the atoms, and another division would give other shares.", "zero_of_the_shifts": "The blank only adds HfO₂ to HfO₂, which should shift nothing, yet its vacuum step lies 0.26 ± 0.05 V from that of the stack with no layer, for an unknown cause. So the zero of these shifts is unsure by about that much, and those from the blank were mostly more negative than the measured ones.", "threshold_shift_of_all_cells_V": {"mean": 0.173, "standard_error": 0.076, "cells": 128, "mean_from_the_stack_with_no_layer": 0.437}, "r2SCAN": {"vacuum_step_hafnia_less_silica_eV": -2.364, "slab_gap_eV": 4.091, "highest_filled_state_shares": {"O": 0.96, "Si": 0.04, "Hf": 0.0, "Al": 0.0, "Ga": 0.0}, "lowest_empty_state_shares": {"O": 0.4, "Si": 0.0, "Hf": 0.58, "Al": 0.0, "Ga": 0.01}, "threshold_shift_V": 0.674, "largest_force_left_eV_per_angstrom": 0.116, "dopants": {"Al": {"effective_coordination_number": 4.17, "oxygen_bond_angstrom": 1.808, "share_of_its_oxygens_on_Si": 0.41, "share_of_its_oxygens_on_Hf": 0.53}, "Ga": {"effective_coordination_number": 3.91, "oxygen_bond_angstrom": 1.856, "share_of_its_oxygens_on_Si": 0.5, "share_of_its_oxygens_on_Hf": 0.57}}, "Si_O_Si_bridges": 41, "oxygens_on_one_Si": 14, "O_O_bonds": 0}, "structure_from_the_learned_potentials": {"cell_angstrom": [10.5, 10.5, 29.0], "elements": "O O O O O O O O O Si O O Si Si O Si Si Si O O O O O O O Si O O O O O Si O O O O O O O O O O Si Si Si O Si O O O Si O O O Si Si O O Si Si Si O Si O Si Si O O Si O Si Si O Hf O O O O O O O Hf Hf O O O Hf Hf O Hf O O O Hf Hf O Hf O O O Hf O O O O O O Hf O O O O Hf O O Hf O Hf Hf O O O O Hf O Hf O O O O O Hf O Hf Hf O Hf Hf O Hf O Hf O O O Al Al O Ga Al O O O Ga O Ga O O Al O Ga O O O", "tags": "10010001001010111010110111011000110111100011001000000010111011111011000022212112122111212112221111111212121121222111112212211211122222122122212211111111111111111111", "positions_angstrom": [[1.652, 1.226, 10.726], [7.977, 2.748, 7.12], [0.426, 9.484, 7.703], [5.429, 7.253, 13.397], [2.584, 2.646, 5.993], [4.185, 0.449, 6.454], [9.515, 9.741, 5.516], [1.631, 5.845, 10.146], [2.039, 4.202, 8.019], [7.746, 1.691, 8.316], [3.599, 8.899, 13.358], [6.371, 1.012, 7.859], [2.628, 0.618, 9.6], [0.568, 9.525, 6.076], [4.812, 4.179, 13.335], [5.286, 5.012, 9.928], [1.511, 6.392, 11.682], [9.56, 9.828, 8.49], [4.255, 0.769, 9.94], [1.297, 8.131, 5.579], [8.462, 6.142, 10.381], [2.788, 9.463, 9.571], [8.597, 4.931, 5.879], [7.502, 8.217, 11.488], [7.413, 2.229, 9.788], [1.844, 1.43, 12.352], [0.085, 3.268, 6.491], [9.51, 9.277, 12.736], [5.842, 6.158, 10.975], [8.351, 9.051, 7.735], [9.152, 0.88, 8.32], [5.559, 10.349, 7.112], [3.319, 2.117, 12.517], [1.583, 8.047, 11.761], [2.138, 6.81, 7.755], [1.649, 10.435, 13.01], [9.529, 9.382, 10.052], [8.438, 2.864, 12.031], [2.818, 5.919, 12.485], [9.245, 4.48, 8.463], [2.243, 1.184, 8.145], [7.773, 6.522, 7.83], [10.288, 4.396, 15.887], [5.068, 8.763, 12.716], [9.147, 3.828, 6.954], [1.614, 5.299, 5.696], [4.655, 3.03, 12.212], [8.038, 7.598, 5.493], [1.598, 0.23, 5.743], [6.657, 4.666, 9.09], [1.607, 3.85, 6.501], [4.051, 5.562, 9.013], [10.165, 6.702, 6.859], [6.602, 9.758, 5.972], [7.376, 1.874, 11.359], [1.216, 6.734, 6.42], [9.55, 0.63, 17.742], [7.753, 5.879, 12.833], [4.423, 9.621, 9.752], [2.69, 1.112, 6.576], [7.346, 6.59, 11.479], [4.973, 8.895, 11.097], [8.603, 9.414, 11.397], [5.985, 9.858, 13.457], [2.027, 8.868, 13.071], [8.066, 5.465, 9.01], [4.639, 3.768, 10.742], [7.811, 0.31, 11.461], [8.619, 6.443, 6.457], [5.19, 9.317, 8.344], [2.451, 5.576, 8.767], [8.099, 9.102, 6.123], [5.644, 3.948, 21.689], [4.174, 7.448, 23.077], [2.878, 2.202, 23.452], [1.744, 3.86, 18.038], [5.321, 9.198, 23.502], [6.841, 5.587, 19.854], [1.912, 7.804, 17.385], [8.173, 3.95, 21.499], [5.844, 1.727, 15.985], [6.76, 5.698, 21.98], [1.51, 2.201, 21.977], [9.586, 2.475, 19.448], [1.078, 5.309, 15.628], [4.583, 7.074, 18.145], [1.511, 9.2, 21.975], [6.644, 0.123, 15.132], [0.072, 2.198, 23.503], [2.967, 0.349, 19.443], [8.148, 9.417, 15.534], [2.879, 9.203, 23.449], [2.877, 5.704, 23.451], [4.174, 0.448, 23.079], [8.415, 4.126, 19.422], [9.177, 6.881, 14.862], [5.87, 5.511, 18.088], [1.676, 9.084, 19.722], [0.704, 2.297, 13.058], [7.102, 3.89, 17.837], [5.842, 8.935, 18.204], [2.924, 7.45, 21.492], [9.62, 9.333, 19.51], [5.319, 5.698, 23.502], [1.644, 0.504, 17.938], [8.128, 5.701, 23.456], [2.016, 2.232, 19.914], [5.861, 2.225, 17.892], [0.394, 3.951, 21.69], [7.083, 9.187, 19.861], [0.395, 7.45, 21.689], [0.072, 9.2, 23.502], [9.425, 7.45, 23.082], [0.272, 10.043, 15.827], [6.822, 0.28, 17.907], [9.759, 8.777, 14.585], [9.214, 5.068, 16.898], [0.381, 9.294, 17.847], [4.173, 3.947, 23.08], [8.174, 0.45, 21.498], [7.228, 7.356, 18.019], [8.13, 2.202, 23.457], [8.175, 7.449, 21.498], [0.702, 2.287, 18.262], [2.252, 5.71, 19.831], [6.761, 2.2, 21.982], [4.228, 9.217, 19.347], [7.002, 2.14, 19.788], [4.515, 4.097, 18.624], [2.924, 0.45, 21.493], [5.646, 0.45, 21.69], [9.426, 0.448, 23.081], [0.395, 0.45, 21.686], [1.509, 5.701, 21.976], [2.896, 7.48, 19.219], [5.32, 2.199, 23.507], [6.762, 9.199, 21.979], [8.277, 0.507, 19.365], [5.648, 7.449, 21.689], [9.424, 3.949, 23.084], [8.13, 9.202, 23.455], [8.655, 7.546, 19.446], [2.921, 3.95, 21.496], [0.071, 5.7, 23.505], [8.534, 1.377, 14.601], [4.186, 5.775, 13.469], [8.405, 6.635, 16.504], [10.484, 2.776, 16.319], [9.465, 2.56, 13.428], [2.845, 4.032, 19.419], [5.527, 9.026, 16.14], [4.285, 1.353, 18.533], [0.145, 5.962, 12.408], [2.03, 6.844, 15.73], [1.338, 8.091, 14.395], [5.424, 7.342, 15.342], [9.587, 7.784, 17.414], [6.601, 6.134, 16.084], [9.328, 5.716, 13.471], [9.486, 5.762, 19.587], [9.681, 1.043, 15.952], [9.548, 4.195, 14.396], [5.953, 2.037, 12.132], [3.778, 6.422, 15.177]]}, "structure_after_r2SCAN": {"cell_angstrom": [10.5, 10.5, 29.0], "elements": "O O O O O O O O O Si O O Si Si O Si Si Si O O O O O O O Si O O O O O Si O O O O O O O O O O Si Si Si O Si O O O Si O O O Si Si O O Si Si Si O Si O Si Si O O Si O Si Si O Hf O O O O O O O Hf Hf O O O Hf Hf O Hf O O O Hf Hf O Hf O O O Hf O O O O O O Hf O O O O Hf O O Hf O Hf Hf O O O O Hf O Hf O O O O O Hf O Hf Hf O Hf Hf O Hf O Hf O O O Al Al O Ga Al O O O Ga O Ga O O Al O Ga O O O", "tags": "10010001001010111010110111011000110111100011001000000010111011111011000022212112122111212112221111111212121121222111112212211211122222122122212211111111111111111111", "positions_angstrom": [[1.794, 1.379, 10.749], [7.977, 2.748, 7.12], [0.426, 9.484, 7.703], [5.685, 7.347, 13.311], [2.584, 2.646, 5.993], [4.185, 0.449, 6.454], [9.515, 9.741, 5.516], [1.716, 5.847, 10.178], [2.039, 4.202, 8.019], [7.746, 1.691, 8.316], [3.897, 9.039, 13.354], [6.371, 1.012, 7.859], [2.7, 0.703, 9.604], [0.568, 9.525, 6.076], [5.031, 4.238, 13.33], [5.299, 5.037, 9.922], [1.712, 6.448, 11.688], [9.56, 9.828, 8.49], [4.335, 0.86, 9.884], [1.297, 8.131, 5.579], [8.481, 6.159, 10.366], [2.85, 9.55, 9.654], [8.597, 4.931, 5.879], [7.593, 8.244, 11.525], [7.439, 2.25, 9.783], [2.047, 1.49, 12.367], [0.085, 3.268, 6.491], [9.69, 9.292, 12.679], [5.884, 6.177, 10.99], [8.351, 9.051, 7.735], [9.152, 0.88, 8.32], [5.559, 10.349, 7.112], [3.527, 2.137, 12.573], [1.878, 8.092, 11.736], [2.138, 6.81, 7.755], [1.866, 10.465, 12.949], [9.586, 9.349, 10.033], [8.657, 2.9, 11.936], [3.007, 5.952, 12.505], [9.245, 4.48, 8.463], [2.243, 1.184, 8.145], [7.773, 6.522, 7.83], [10.664, 4.502, 15.741], [5.352, 8.88, 12.674], [9.147, 3.828, 6.954], [1.614, 5.299, 5.696], [4.834, 3.074, 12.232], [8.038, 7.598, 5.493], [1.598, 0.23, 5.743], [6.657, 4.666, 9.09], [1.607, 3.85, 6.501], [4.051, 5.562, 9.013], [10.165, 6.702, 6.859], [6.602, 9.758, 5.972], [7.538, 1.912, 11.345], [1.216, 6.734, 6.42], [10.094, 0.759, 17.586], [7.879, 5.888, 12.82], [4.489, 9.708, 9.754], [2.69, 1.112, 6.576], [7.401, 6.612, 11.49], [5.145, 9.03, 11.069], [8.715, 9.43, 11.397], [6.302, 9.936, 13.424], [2.34, 8.928, 13.026], [8.066, 5.465, 9.01], [4.71, 3.786, 10.764], [7.97, 0.351, 11.463], [8.619, 6.443, 6.457], [5.19, 9.317, 8.344], [2.451, 5.576, 8.767], [8.099, 9.102, 6.123], [6.288, 4.069, 21.516], [4.819, 7.57, 22.903], [3.523, 2.323, 23.278], [2.308, 3.987, 17.852], [5.965, 9.319, 23.329], [7.476, 5.724, 19.683], [2.437, 7.902, 17.255], [8.818, 4.071, 21.326], [6.267, 1.833, 15.86], [7.405, 5.819, 21.806], [2.154, 2.322, 21.803], [10.193, 2.625, 19.265], [1.452, 5.392, 15.448], [5.161, 7.176, 18.068], [2.156, 9.321, 21.801], [7.053, 0.21, 15.058], [0.716, 2.319, 23.33], [3.521, 0.469, 19.268], [8.552, 9.488, 15.473], [3.524, 9.324, 23.276], [3.522, 5.826, 23.277], [4.818, 0.569, 22.906], [9.038, 4.269, 19.217], [9.473, 6.968, 14.746], [6.417, 5.59, 17.954], [2.26, 9.21, 19.576], [0.923, 2.32, 13.146], [7.648, 3.988, 17.692], [6.401, 9.028, 18.072], [3.569, 7.571, 21.318], [10.216, 9.442, 19.329], [5.963, 5.819, 23.328], [2.207, 0.614, 17.749], [8.773, 5.822, 23.282], [2.588, 2.361, 19.732], [6.418, 2.333, 17.74], [1.038, 4.072, 21.516], [7.686, 9.293, 19.69], [1.04, 7.572, 21.516], [0.717, 9.321, 23.329], [10.069, 7.571, 22.908], [0.71, 10.152, 15.657], [7.368, 0.381, 17.731], [10.123, 8.846, 14.497], [9.672, 5.193, 16.831], [0.935, 9.413, 17.657], [4.817, 4.069, 22.906], [8.819, 0.571, 21.324], [7.805, 7.456, 17.848], [8.775, 2.323, 23.283], [8.82, 7.57, 21.324], [1.28, 2.409, 18.052], [2.832, 5.817, 19.668], [7.406, 2.321, 21.808], [4.789, 9.346, 19.183], [7.61, 2.24, 19.625], [5.068, 4.194, 18.478], [3.568, 0.572, 21.32], [6.29, 0.571, 21.516], [10.071, 0.57, 22.907], [1.04, 0.571, 21.512], [2.154, 5.823, 21.802], [3.459, 7.604, 19.065], [5.965, 2.32, 23.333], [7.406, 9.321, 21.806], [8.847, 0.616, 19.186], [6.292, 7.57, 21.515], [10.068, 4.07, 22.91], [8.774, 9.324, 23.281], [9.257, 7.652, 19.271], [3.566, 4.071, 21.322], [0.716, 5.821, 23.331], [8.872, 1.457, 14.557], [4.449, 5.851, 13.395], [8.837, 6.759, 16.401], [10.924, 2.903, 16.176], [9.676, 2.668, 13.347], [3.404, 4.136, 19.244], [5.95, 9.089, 16.057], [4.86, 1.485, 18.433], [0.314, 6.09, 12.378], [2.416, 6.904, 15.632], [1.676, 8.135, 14.346], [5.8, 7.406, 15.252], [10.145, 7.899, 17.21], [7.011, 6.216, 15.974], [9.486, 5.794, 13.39], [10.118, 5.895, 19.443], [10.165, 1.165, 15.786], [9.797, 4.295, 14.323], [6.146, 2.103, 12.162], [4.156, 6.482, 15.12]]}, "run_times": ["melt and quench of 2 cells with the learned potential PET-MAD, 64 runs (164 atoms): 2,013 to 5,082 s each on 4 vCPUs (AMD EPYC, Intel Xeon).", "r²SCAN relaxation, 128 runs (164 atoms): 107 to 628 s each on 16 vCPUs (AMD EPYC, Intel Xeon).", "HSE06 single point, 4 runs (164 atoms): 346 to 918 s each on 16 vCPUs (AMD EPYC, Intel Xeon)."]}